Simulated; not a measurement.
{"formula": "Ac2Ni2I", "space_group": "P-6m2", "property": "optical response and colour of a metal", "method": {"name": "r²SCAN+rVV10", "program": "dft", "known_error": "In our tests on 21 metals, its reflectance near 633 nm missed the measured one by 4 percentage points in the median, but by 19 to 28 in copper, TiN and AuAl₂, and in an earlier test by 38 in VN."}, "notes": ["The spectrum is that of independent particles, without local fields or spin–orbit coupling. The free electrons' damping isn't calculated, but taken as 0.1 eV. The transitions between bands are smeared by 0.1 eV, and their lifetimes, which would smooth peaks and dips, are left out.", "A reflectance is a flat surface's at normal incidence, and the colour is that of its mirror reflection in daylight. They and ε are means over polarisations. The film is free-standing and has that mean ε, and the sunlight is AM1.5G. The sphere is far smaller than the wavelength, and a value for a range is a mean over photon energy.", "The lowest plasmon is taken as the first energy at which ε₁ rises through zero with an ε₂ under 2, or under 5 if that zero is sharp. The strongest peak of energy loss can lie far higher. Over 8 eV ε₁ often grazes zero, so the plasmon can be many eV wide, and another zero could have counted. Its energy hasn't been tested against measurement."], "structure": {"cell": {"a": 4.181, "c": 9.251}, "sites": [["Ac", "2g", 0, 0, 0.2076], ["Ni", "1c", "1/3", "2/3", 0], ["Ni", "1e", "2/3", "1/3", 0], ["I", "1d", "1/3", "2/3", 0.5]], "relaxed_in": "r²SCAN+rVV10", "starting_structure": "a calculated one, made by putting other elements into a structure from the Materials Project or the Crystallography Open Database and relaxing it with the learned potential PET-OMat"}, "values": {"unscreened_plasma_energy_of_free_electrons_eV": 2.52, "least_unscreened_plasma_energy_over_polarisations_eV": 1.4, "polarisation_of_plasmon_and_onset": "across c", "lowest_plasmon_eV": 11.4, "interband_onset_eV": null, "reflectance_percent": {"450 nm": 42, "550 nm": 44, "633 nm": 44, "650 nm": 46}, "permittivity_at_633_nm": {"ε1": 0.92, "ε2": 10}, "interband_ε2": {"0.5 eV": 22, "0.75 eV": 11, "1 eV": 12, "1.25 eV": 26, "1.5 eV": 25, "2 eV": 10, "3 eV": 9.9, "5 eV": 6.1}, "colour_CIELAB": {"L*": 72, "a*": 0, "b*": 2, "C*": 2}, "sunlight_absorbed_by_an_opaque_piece_percent": 51, "daylight_through_a_10_nm_film_percent": 40, "width_of_hyperbolic_range_eV": 0.0, "absorption_of_a_small_sphere_in_water_um2_per_um3": {"400 to 700 nm": 20, "700 to 1350 nm": 5.2}, "mean_interband_ε2_from_800_to_2500_nm": 18}, "ground_state": {"method": "r²SCAN+rVV10", "program": "dft", "energy_above_hull_meV_per_atom": 0, "magnetic_order": "none"}, "notes_on_the_results": {"notes": ["The free electrons' plasma energy is 2.52 eV (2.9 across c and 1.4 along c). The plasmon is given for light polarised across c, where the crystal conducts best. That polarisation's ε₁ first rises through zero at 0.82 eV, but with an ε₂ of 14 that is too damped to count as a plasmon. The lowest zero that is sharp, or has little loss, is the plasmon at 11.40 eV.", "Up to 8 eV, the mean ε₂ of the transitions between bands has local peaks of 30 at 1.4 eV, 6.5 at 4.9 eV and 5.7 at 7.5 eV. For light polarised across c, the ε₂ of the transitions between bands is already over 1 at 0.3 eV, the lowest energy that is looked at, so no onset is given. A clear window, in which it stays under 1 just above the plasmon, is looked for only where the plasmon lies under 5 eV.", "At 633 nm, by axis, ε is −2.4 + 11i across c and 7.6 + 8.1i along c. Depending on the polarisation, it reflects 49% across c and 33% along c, a contrast of 16 points.", "Between 0.5 and 5 eV, a small sphere of it in water absorbs with its most prominent peak at 4.12 eV, where its cross-section for each volume is 63 μm² per μm³ and ε is −0.65 + 4.7i for the polarisation that absorbs most. The sphere's plasmon needs ε₁ near −3.5 and a small ε₂.", "From 1.41 eV to 2.81 eV, ε₁ is negative for one polarisation and positive for another, and that is the widest of several such stretches. But to count as hyperbolic it has to be larger in size than ε₂ in both, and no such range is 0.05 eV wide. Within that stretch it comes nearest at 1.64 eV, where ε is −11 + 18i across c and 6.4 + 10i along c."]}, "run_times": {"this_property": ["r²SCAN+rVV10 single point with independent-particle optics (5 atoms, 605 k-points, 73 empty bands, k·p interpolation between the k-points): 53 min on 4 vCPUs (Intel Xeon)."]}}